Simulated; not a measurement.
{"formula": "Ba2SrWO6", "space_group": "Pn-3", "property": "electric field gradients and quadrupole couplings", "method": {"name": "r²SCAN", "program": "dft", "known_error": "In our tests on 74 crystals, 83 quadrupole couplings of various elements lay typically 10% from the measured ones, and within 25% four times in five, though small ones can be far off."}, "notes": ["The gradients are for atoms at rest. Vzz is the tensor's principal value of largest size. A coupling is the size of eQVzz/h, for the isotope's tabulated quadrupole moment Q (Stone, IAEA, INDC(NDS)-0833, 2021). A site's number counts its element's sites in the structure's order.", "Spin–orbit coupling is left out, which can move the gradients at and beside W. In our tests it moved some heavy elements' by next to nothing, and Bi's in Bi₂Se₃ by over half.", "We haven't compared a gradient at W with measurement, so the known error doesn't cover it.", "The remaining notes are on the crystal's structure and ground state.", "In a wide-gap oxide of Ti, V, Nb, Ta, Mo or W, the gap in r²SCAN is typically 0 to 15% below the measured edge of absorption, by our tests."], "caution": "Some of these results are doubtful; see the notes after them.", "values": {"sites": {"Ba1": {"Vzz_1e21_V_per_m2": 0.0}, "Ba2": {"Vzz_1e21_V_per_m2": 12.6, "asymmetry": 0.27, "isotope": "137Ba", "quadrupole_coupling_size_MHz": 72.2, "highest_NQR_line_MHz": 36.5}, "Sr": {"Vzz_1e21_V_per_m2": -0.24, "asymmetry": 0.0, "isotope": "87Sr", "quadrupole_coupling_size_MHz": 1.74, "highest_NQR_line_MHz": 0.29}, "W": {"Vzz_1e21_V_per_m2": -0.017, "asymmetry": 0.0}, "O": {"Vzz_1e21_V_per_m2": 0.73, "asymmetry": 0.83, "Vzz_axis": "along ⟨110⟩", "isotope": "17O", "quadrupole_coupling_size_MHz": 0.45, "highest_NQR_line_MHz": 0.123}}}, "structure": {"origin_choice": 2, "cell": {"a": 8.601}, "sites": [["Ba", "2a", 0.25, 0.25, 0.25], ["Ba", "6d", 0.25, 0.75, 0.75], ["Sr", "4b", 0, 0, 0], ["W", "4c", 0.5, 0.5, 0.5], ["O", "24h", 0.0232, 0.5261, 0.7787]], "relaxed_in": "r²SCAN", "starting_structure": "a calculated one from the Materials Project"}, "ground_state": {"method": "r²SCAN", "program": "dft", "energy_above_hull_meV_per_atom": 12, "magnetic_order": "none"}, "notes_on_the_results": {"notes": ["By Löwdin's projections, O's p orbital along the axis of Vzz holds 1.65 electrons, and the two across it 1.65 each on average. These counts move charge from anions to cations, so they compare only between sites with like neighbours, and to about 0.03 electron. In our tests an imbalance of under 0.2 electron followed the gradient poorly.", "Where the asymmetry is near 1, Vzz's sign and axis say little.", "The remaining notes are on the crystal's structure and ground state.", "The crystal lies 12 meV per atom above another structure of this formula, one from the Materials Project in space group C2/m."]}, "run_times": {"this_property": ["r²SCAN single point with electric field gradients (40 atoms, 54 k-points): 44 s on 4 vCPUs (Intel Xeon).", "r²SCAN single point (40 atoms, 54 k-points): 59 s on 4 vCPUs (Intel Xeon).", "Together these used 6.9 vCPU-minutes."]}}